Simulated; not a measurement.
{"formula": "K2LiSrBr5", "space_group": "Cmc2_1", "property": "refractive index and optical absorption", "method": {"name": "r²SCAN+rVV10 by independent particles, moved to HSE06's gap, without excitons, local fields, phonons or spin–orbit coupling", "program": "dft", "known_error": "In our tests on 54 crystals with direct gaps over 1.2 eV, it missed the refractive index measured below the gap by 3% on average, while Abbe numbers were about a quarter too high, and absorption near the edge was often only half the measured."}, "notes": ["The onsets rest on HSE06's gap, which is too narrow in such halides, and leave out excitons, which lower a real edge and so take back part of that error. In our tests on five, that gap lay from 1.5 eV under the measured edge of absorption to 0.3 above it.", "The remaining notes are on the crystal's structure and ground state.", "The gap of a halide in r²SCAN+rVV10 is typically 25 to 35% too narrow, by our tests."], "caution": "Some of these results are doubtful; see the notes after them.", "values": {"refractive_index_at_long_wavelengths": 1.7, "electronic_permittivity": 2.9, "refractive_index_at_589_nm": 1.73, "refractive_index_at_589_nm_by_polarisation": {"along a": 1.73, "along b": 1.74, "along c": 1.72}, "birefringence_at_long_wavelengths": 0.012, "birefringence_at_589_nm": 0.013, "abbe_number": 37, "onset_of_direct_absorption_at_1_per_μm_eV": 5.63, "onset_above_band_gap_eV": 0.1, "onset_of_direct_absorption_at_10_per_μm_eV": 6.58, "direct_absorption_at_589_nm_per_μm": 0, "efficiency_of_an_ideal_solar_cell_0.5_μm_thick_by_direct_absorption_percent": 0.0}, "structure": {"cell": {"a": 4.458, "b": 18.723, "c": 13.531}, "sites": [["K", "4a", 0, 0.104, 0], ["K", "4a", 0, 0.1236, 0.3528], ["Li", "4a", 0, 0.4566, 0.2533], ["Sr", "4a", 0, 0.2008, 0.658], ["Br", "4a", 0, 0.0392, 0.6652], ["Br", "4a", 0, 0.2894, 1.0059], ["Br", "4a", 0, 0.3155, 0.3108], ["Br", "4a", 0, 0.3591, 0.6749], ["Br", "4a", 0, 0.4927, 0.9182]], "relaxed_in": "r²SCAN+rVV10", "starting_structure": "a calculated one from the Alexandria database"}, "ground_state": {"method": "r²SCAN+rVV10", "program": "dft", "energy_above_hull_meV_per_atom": 20, "magnetic_order": "none"}, "notes_on_the_results": {"notes": ["Every transition is moved up by 0.58 eV, which makes the least direct gap 5.54 eV, as in HSE06. That is also its band gap.", "The transition across r²SCAN+rVV10's least direct gap, at Γ, is allowed: its Kane energy 2|p|²/m is 1.47 eV, as a mean over polarisations (0.00 along a, 0.00 along b and 4.4 along c). Another strong transition lies only 0.09 eV higher, and isn't counted.", "Some polarisation reaches 1 per μm at 5.57 eV, and at 5.69 eV all of them do, a spread of 0.12 eV. By axis, it is first reached at 5.69 eV along a, 5.64 eV along b and 5.57 eV along c.", "Up to 13 eV, the mean ε₂, smoothed by 0.1 eV, has a peak of 4.3 at 8.2 eV.", "Spin–orbit coupling, which is left out, narrows the least direct gap by 0.14 eV, and may move the onsets by as much."]}, "run_times": {"this_property": ["HSE06 single point with band energies (18 atoms, 10 k-points, bands at 4 k-points): 29 s on 16 vCPUs (Intel Xeon).", "r²SCAN+rVV10 single point with independent-particle optics (18 atoms, 40 k-points, 20-point k-mesh for the optics, 174 bands, k·p interpolation between the k-points): 3.6 min on 4 vCPUs (Intel Xeon).", "r²SCAN+rVV10 single point with independent-particle optics (18 atoms, 40 k-points, 1 k-point for the optics, 64 empty bands): 1.9 min on 4 vCPUs (Intel Xeon).", "Together these used 30 vCPU-minutes."]}}